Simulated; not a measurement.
{"formula": "Ca3C3Cl2", "space_group": "Cmcm", "property": "phonon spectrum", "method": {"name": "harmonic phonons by finite displacements in r²SCAN", "program": "Our DFT code for the forces and phonopy 4.13 for the interpolation, with our own scripts for the force constants and sums", "known_error": "In our tests of r²SCAN, 11 of 136 crystals with a measured structure had an imaginary mode, and in 7 crystals whose lowest mode was at 20i to 73i cm⁻¹, VASP's lay within 9 cm⁻¹ of it."}, "notes": ["The force constants are from frozen waves at 6 distinct wavevectors, on a superlattice that is at least 7 Å across.", "The LO–TO splitting is from Born charges and ε∞ found by perturbation theory in our DFT code with r²SCAN.", "The zone's boundary is listed only where a wave doubles the cell.", "The dispersion's lines are in the reciprocal axes of the conventional cell, and run from Γ up to the wave that doubles the primitive cell. A point with * is interpolated, which is least sure for the lowest branches, and can make a real mode imaginary. At ζ = 0 the longitudinal modes have their shift for that direction. On a superlattice under 10 Å across, a low mode with * can be off by half or more, as one was in our test of HfVGe.", "A negative frequency is an imaginary one.", "Wavevectors q are in the reciprocal axes of the conventional cell. After ≡ comes the shortest equivalent one.", "The remaining notes are on the crystal's structure and ground state.", "The gap in r²SCAN is typically 20 to 30% too narrow, by our tests."], "caution": "Some of these results are doubtful; see the notes after them.", "structure": {"cell": {"a": 3.835, "b": 13.404, "c": 11.508}, "sites": [["Ca", "4c", 0, 0.1215, 0.25], ["Ca", "8f", 0, 0.3438, 0.0611], ["C", "4c", 0, 0.7428, 0.25], ["C", "8f", 0, 0.2671, 0.6353], ["Cl", "4a", 0, 0, 0], ["Cl", "4c", 0, 0.4709, 0.25]], "relaxed_in": "r²SCAN", "starting_structure": "a calculated one from the Materials Project"}, "values": {"has_imaginary_modes": true, "most_imaginary_frequency_cm-1": -31, "most_imaginary_at": "Γ", "highest_frequency_cm-1": 1784, "optical_frequencies_at_gamma_cm-1": [-31, 39, 100, 104, 105, 110, 117, 122, 143, 146, 150, 153, 154, 155, 166, 169, 185, 192, 197, 207, 207, 235, 240, 248, 252, 266, 273, 276, 284, 285, 300, 308, 309, 325, 330, 345, 349, 650, 651, 668, 668, 1199, 1200, 1695, 1784], "frequencies_at_zone_boundary_cm-1": {"q = (0, 0, 1/2)": [27, 27, 33, 33, 92, 92, 95, 95, 110, 110, 136, 136, 150, 150, 155, 155, 169, 169, 177, 177, 194, 194, 195, 195, 231, 231, 248, 248, 271, 271, 275, 275, 309, 309, 316, 316, 345, 345, 365, 365, 651, 651, 668, 668, 1199, 1199, 1782, 1782], "q = (1, 0, 0) ≡ (0, 1, 0)": [47, 50, 67, 67, 92, 96, 99, 107, 114, 124, 125, 126, 129, 138, 159, 159, 162, 164, 168, 175, 187, 188, 191, 200, 220, 234, 240, 259, 266, 267, 277, 287, 300, 309, 310, 313, 318, 347, 377, 418, 650, 653, 668, 668, 1199, 1199, 1698, 1766], "q = (1/2, 1/2, 0)": [61, 67, 96, 105, 121, 126, 131, 133, 139, 149, 154, 157, 164, 165, 167, 168, 177, 190, 202, 203, 207, 215, 217, 218, 235, 237, 240, 240, 255, 271, 286, 287, 296, 297, 306, 306, 368, 370, 374, 376, 652, 652, 676, 676, 1195, 1195, 1673, 1675], "q = (1, 0, 1/2) ≡ (0, 1, 1/2)": [65, 65, 67, 67, 95, 95, 109, 109, 115, 115, 125, 125, 134, 134, 151, 151, 170, 170, 182, 182, 186, 186, 189, 189, 210, 210, 244, 244, 271, 271, 279, 279, 307, 307, 309, 309, 341, 341, 401, 401, 652, 652, 668, 668, 1198, 1198, 1744, 1744], "q = (1/2, 1/2, 1/2)": [68, 68, 105, 105, 129, 129, 138, 138, 142, 142, 147, 147, 160, 160, 173, 173, 183, 183, 203, 203, 211, 211, 212, 212, 234, 234, 239, 239, 261, 261, 292, 292, 298, 298, 304, 304, 368, 368, 377, 377, 652, 652, 676, 676, 1195, 1195, 1674, 1674]}, "dispersion_cm-1": {"(ζ, 0, 0)": {"ζ = 0": [-31, 0, 0, 0, 39, 100, 104, 105, 110, 117, 127, 143, 146, 150, 153, 155, 162, 166, 169, 185, 192, 197, 207, 207, 235, 240, 248, 252, 266, 273, 276, 284, 285, 300, 309, 325, 330, 345, 349, 432, 650, 651, 668, 669, 1199, 1200, 1695, 1784], "ζ = 1/2*": [61, 67, 92, 112, 117, 126, 131, 132, 145, 151, 152, 156, 157, 164, 168, 169, 178, 189, 196, 200, 209, 216, 218, 224, 232, 237, 241, 241, 262, 266, 285, 289, 293, 300, 306, 306, 369, 369, 373, 378, 652, 652, 676, 676, 1194, 1196, 1671, 1677], "ζ = 1": [47, 50, 67, 67, 92, 96, 99, 107, 114, 124, 125, 126, 129, 138, 159, 159, 162, 164, 168, 175, 187, 188, 191, 200, 220, 234, 240, 259, 266, 267, 277, 287, 300, 309, 310, 313, 318, 347, 377, 418, 650, 653, 668, 668, 1199, 1199, 1698, 1766]}, "(0, ζ, 0)": {"ζ = 0": [-31, 0, 0, 0, 39, 100, 105, 110, 112, 117, 122, 143, 146, 150, 153, 154, 155, 166, 170, 185, 192, 197, 207, 231, 235, 247, 248, 252, 266, 276, 278, 284, 285, 300, 308, 309, 325, 330, 349, 419, 650, 653, 668, 668, 1199, 1200, 1695, 1784], "ζ = 1/2*": [25, 33, 41, 53, 77, 99, 100, 106, 110, 114, 124, 133, 135, 135, 159, 161, 164, 168, 169, 189, 190, 191, 194, 213, 227, 237, 250, 257, 263, 266, 276, 286, 300, 305, 308, 310, 321, 339, 364, 418, 650, 653, 668, 668, 1198, 1200, 1696, 1775], "ζ = 1": [47, 50, 67, 67, 92, 96, 99, 107, 114, 124, 125, 126, 129, 138, 159, 159, 162, 164, 168, 175, 187, 188, 191, 200, 220, 234, 240, 259, 266, 267, 277, 287, 300, 309, 310, 313, 318, 347, 377, 418, 650, 653, 668, 668, 1199, 1199, 1698, 1766]}, "(0, 0, ζ)": {"ζ = 0": [0, 0, 0, 25, 39, 100, 104, 105, 110, 118, 122, 143, 146, 150, 153, 154, 155, 169, 169, 185, 192, 197, 207, 207, 236, 240, 248, 252, 266, 273, 276, 284, 300, 308, 309, 325, 330, 345, 346, 386, 650, 651, 668, 668, 1199, 1200, 1779, 1784], "ζ = 1/4*": [14, 19, 31, 35, 55, 98, 98, 103, 107, 118, 127, 147, 148, 152, 154, 154, 155, 167, 170, 185, 191, 193, 196, 215, 234, 235, 249, 249, 267, 268, 274, 282, 307, 308, 309, 325, 338, 346, 347, 380, 651, 651, 668, 668, 1199, 1200, 1780, 1784], "ζ = 1/2": [27, 27, 33, 33, 92, 92, 95, 95, 110, 110, 136, 136, 150, 150, 155, 155, 169, 169, 177, 177, 194, 194, 195, 195, 231, 231, 248, 248, 271, 271, 275, 275, 309, 309, 316, 316, 345, 345, 365, 365, 651, 651, 668, 668, 1199, 1199, 1782, 1782]}}, "density_of_states": {"bin_width_cm-1": 100, "percent_of_modes": [9, 35, 24, 15, 1, 0, 8, 0, 0, 0, 0, 4, 0, 0, 0, 0, 2, 2], "percent_imaginary": "<0.1"}, "mean_frequency_cm-1": null, "zero_point_energy_meV_per_atom": null, "vibrational_entropy_J_per_K_mol_atoms": null, "isochoric_heat_capacity_J_per_K_mol_atoms": null}, "ground_state": {"method": "r²SCAN", "program": "our DFT code", "energy_above_hull_meV_per_atom": 0, "magnetic_order": "none"}, "notes_on_the_results": {"notes": ["There are imaginary modes at 1 of the 6 wavevectors that were calculated. The lowest calculated mode is 31i cm⁻¹ at Γ. It has 53% of its kinetic energy on Cl and 44% on Ca. Cl moves furthest. So the crystal would distort at 0 K, unless zero-point motion prevents it. Heat can make such a structure stable, which harmonic phonons can't show.", "The optical frequencies at Γ are without the shift of the longitudinal modes, which takes none above the highest.", "The sums over the modes don't count as values, since they need every mode to be real. With every imaginary mode taken as a real one of the same size, the sums over the zone give a mean frequency of 347 cm⁻¹, a zero-point energy of 64.6 meV per atom, and at 298 K an entropy of 24.6 and a heat capacity of 20.0 J/(K·mol of atoms). The lowest gap in the spectrum runs from 432 to 650 cm⁻¹."]}, "run_times": {"this_property": ["Our DFT code, r²SCAN single point (16 atoms, 96 k-points): 24 s on 4 vCPUs (AMD EPYC).", "Our DFT code, r²SCAN single point, 70 runs: from 9 s (16 atoms, 96 k-points) to 28 s (32 atoms, 48 k-points) on 16 vCPUs (AMD EPYC), summing to 23 min.", "Our DFT code, r²SCAN DFPT permittivity and Born charges with their ground state (16 atoms, 81 k-points, further k-points of its own for the field's response): 28 s on 16 vCPUs (AMD EPYC).", "phonopy, phonon spectrum and thermal properties from given force constants (16 atoms): 3 s on 4 vCPUs (AMD EPYC).", "phonopy, phonon density of states from given force constants (16 atoms): 2 s on 4 vCPUs (AMD EPYC).", "phonopy, phonon dispersion from given force constants (16 atoms): 1 s on 4 vCPUs (AMD EPYC).", "Together these used 6.3 vCPU-hours."]}}